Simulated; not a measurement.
{"formula": "Sc2Mg2Ni3", "space_group": "R-3m", "property": "electric field gradients and quadrupole couplings", "method": {"name": "r²SCAN", "program": "our DFT code", "known_error": "In our tests on 74 crystals, 83 quadrupole couplings of various elements lay typically 10% from the measured ones, and within 25% four times in five, though small ones can be far off."}, "notes": ["The gradients are for atoms at rest. Vzz is the tensor's principal value of largest size. A coupling is the size of eQVzz/h, for the isotope's tabulated quadrupole moment Q (Stone, IAEA, INDC(NDS)-0833, 2021). A site's number counts its element's sites in the structure's order."], "caution": "Some of these results are doubtful; see the notes after them.", "values": {"sites": {"Sc": {"Vzz_1e21_V_per_m2": 3.4, "asymmetry": 0.0, "Vzz_axis": "along c (towards a neighbouring Ni)", "isotope": "45Sc", "quadrupole_coupling_size_MHz": 18.1, "highest_NQR_line_MHz": 3.88}, "Mg": {"Vzz_1e21_V_per_m2": -1.44, "asymmetry": 0.0, "isotope": "25Mg", "quadrupole_coupling_size_MHz": 6.94, "highest_NQR_line_MHz": 2.08}, "Ni1": {"Vzz_1e21_V_per_m2": -1.59, "asymmetry": 0.0, "isotope": "61Ni", "quadrupole_coupling_size_MHz": 6.22, "highest_NQR_line_MHz": 3.11}, "Ni2": {"Vzz_1e21_V_per_m2": 2.6, "asymmetry": 0.0, "isotope": "61Ni", "quadrupole_coupling_size_MHz": 10.2, "highest_NQR_line_MHz": 5.1}}}, "structure": {"cell": {"a": 4.414, "c": 20.509}, "sites": [["Sc", "6c", 0, 0, 0.3834], ["Mg", "6c", 0, 0, 0.1309], ["Ni", "3a", 0, 0, 0], ["Ni", "6c", 0, 0, 0.2596]], "relaxed_in": "r²SCAN", "starting_structure": "a calculated one from the Alexandria database"}, "ground_state": {"method": "r²SCAN", "program": "our DFT code", "energy_above_hull_meV_per_atom": 63, "magnetic_order": "none"}, "notes_on_the_results": {"notes": ["The gradient at Ni1 and Ni2 is less sure than the known error says. In our repeats of gradients over 0.3 × 10²¹ V/m² that passed our other checks, our DFT code's and VASP's sizes differed by over a quarter at 17 of 48 sites of Ni and 12 of 44 of Ir, against 4% of all others.", "At Mg, Ni1 and Ni2, a coarser mesh of k-points may change the gradient by up to a quarter, or by 0.04 × 10²¹ V/m² where it is small."]}, "run_times": {"this_property": ["Our DFT code, r²SCAN single point with electric field gradients (7 atoms, 4,000 k-points): 17 s on 16 vCPUs (AMD EPYC).", "Our DFT code, r²SCAN single point with electric field gradients (7 atoms, 1,936 k-points): 32 s on 4 vCPUs (AMD EPYC).", "Together these used 6.7 vCPU-minutes."]}}